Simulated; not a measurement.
{"molecule": "SeF", "what": "The cross section and rate for the ionisation of selenium monofluoride by electrons, with its polarisability, in the gas", "formula": "FSe", "about": "Each species is calculated as one molecule in vacuum, in its lowest form found. Molecules are chosen to fill series, and some have never been made.", "series": ["The ions of MF, in the gas", "The ions of SeX, in the gas", "The ions of SeOₙF, in the gas", "The ions of SeFₙ, in the gas"], "method": {"structure": "The lowest form found of the neutral, a doublet, from starts that the learned potential OrbMol-v2 proposed. It was relaxed in ωB97X-D3(BJ), in PySCF.", "cross_section": "The binary-encounter-Bethe (BEB) model of Kim and Rudd (Phys. Rev. A 50, 3954), a formula with no fitted constant, on the binding and kinetic energies of Hartree–Fock orbitals from PySCF 2.15.1. Those are in def2-TZVP. The level with the largest share (94%) of the orbital that ωB97X-D3(BJ)'s ion lacks is moved to ωB97M-V's vertical ionisation energy, as is any that lies above that, and the others keep Hartree–Fock's energies, which are often too deep. The rates depend strongly on those levels, so they're rougher than the peak. It's the total over all the ions that a collision gives, but leaves out excitation followed by autoionisation. Orbitals of like energies are listed together. Atoms beyond Ne have that basis uncontracted, and SBKJC core potentials, after Huo and Kim (Chem. Phys. Lett. 319, 576). Ionisation from those cores is left out.", "on_G₀W₀'s_levels": "The same sum, on ωB97X-D3(BJ)'s orbitals in that basis, with their binding energies from PySCF's G₀W₀ (density-fitted, by analytic continuation), and with no level moved. Each estimates a band of the photoelectron spectrum, without spin–orbit coupling, though beyond about 20 eV a real band often breaks up into satellites. Levels that DFT puts deeper than 40 eV only keep DFT's energies, and are marked so. A level's make-up is Löwdin's, in the free atoms' orbitals. Each spin has levels of its own, which only roughly stand for the ion's multiplets.", "dipole_and_polarisability": "ωB97M-V without its VV10 term, in PySCF, with all electrons in x2c-TZVPPall and diffuse functions. The polarisability is the electronic part alone, from the dipole in small static fields."}, "checks_against_measurements": ["On 13 measured peak cross sections of main-group molecules (etchants, CO2 and halides of Si, Ga, Ge and Sn), BEB on Hartree–Fock's levels is off by a mean of 1.54 Å² (20.6%), and it misses the limits that were set beforehand (20% in values, 50% in their differences, and 85% of those with the right sign). Its mean signed error is -9.8%, and its largest is 3.71 Å². Its differences between related molecules are 38% off, and 10 of the 11 that are clearly not zero have the right sign. On those 13, BEB on G₀W₀'s levels is off by 22.7%, and misses the limits too. On 7 more (alcohols, oxides of nitrogen and C2H2), which are too few to judge, the two are off by 12.5% and 20.6%, or 16.1% and 19.5% with a rough value for SiMe4.", "The rates, and the cross sections away from the peak, aren't checked.", "On 240 measured photoelectron bands up to 20 eV, of 50 small closed-shell molecules with no metal (matched in order), G₀W₀ is off by a mean of 0.24 eV (1.6%) and at most 1.0 eV, which passes the limit of 3% that was set beforehand. On 58 measured first bands of closed shells, many with heavy atoms, G₀W₀ is off by a mean of 0.15 eV (1.3%) and at most 0.5 eV, which passes the limit of 3% that was set beforehand. Radicals' aren't checked.", "On 16 measured polarisabilities (of hydrides, halides, three metallocenes and OsO4), ωB97M-V is off by a mean of 0.31 Å³ (3.6%), which passes the limit of 6% that was set beforehand, as do its trends. It had no case like this one, so this counts as unchecked."], "vertical_ionisation_energy_eV": {"ωB97M-V": 9.9, "PBE0-D3(BJ)": 9.87, "r²SCAN-D4": 9.81, "B2GP-PLYP-D3(BJ)": 9.83, "CCSD(T)": 9.85}, "Hartree–Fock_orbitals_[binding_eV,kinetic_eV,electrons]": [[9.9, 21.8, 1, "moved to the ionisation energy"], [10.3, 22.5, 1], [12.1, 25.2, 1], [16.9, 54.6, 1], [17.5, 61.5, 1], [17.6, 79.5, 1], [18.3, 80.1, 2], [18.7, 77.8, 1], [23.9, 33.1, 1], [26.0, 26.6, 1], [43.1, 101.2, 2], [715.7, 1013.5, 2]], "BEB_cross_section_Å²": {"10 eV": 0.00844, "12 eV": 0.305, "15 eV": 0.893, "20 eV": 1.77, "30 eV": 3.16, "50 eV": 4.32, "70 eV": 4.6, "100 eV": 4.52, "200 eV": 3.67, "500 eV": 2.21, "1000 eV": 1.35}, "its_peak": {"eV": 76, "Å²": 4.61}, "BEB_rate_coefficient_for_Maxwellian_electrons_m³_per_s": {"kT = 2 eV": {"value": 1.5e-16, "with_the_methods'_highest_and_lowest_ionisation_energies": [1.5e-16, 1.5e-16]}, "kT = 3 eV": {"value": 1.1e-15, "with_the_methods'_highest_and_lowest_ionisation_energies": [1.1e-15, 1.1e-15]}, "kT = 5 eV": {"value": 6.7e-15, "with_the_methods'_highest_and_lowest_ionisation_energies": [6.7e-15, 6.8e-15]}, "kT = 10 eV": {"value": 3.3e-14, "with_the_methods'_highest_and_lowest_ionisation_energies": [3.3e-14, 3.3e-14]}}, "on_G₀W₀'s_levels": {"G₀W₀_levels_[binding_eV,kinetic_eV,electrons,make-up]": [[9.7, 25.5, 1, "90% Se 4p"], [10.1, 26.3, 1, "89% Se 4p"], [11.2, 29.1, 1, "86% Se 4p"], [15.5, 77.2, 1, "91% F 2p"], [16.0, 77.3, 2, "90% F 2p"], [16.1, 61.1, 1, "60% F 2p, 20% Se 4p"], [16.3, 75.0, 1, "86% F 2p"], [16.5, 64.0, 1, "64% F 2p"], [22.2, 30.5, 1, "74% Se 4s, 20% F 2p"], [23.1, 27.8, 1, "78% Se 4s"], [37.1, 100.5, 2, "87% F 2s"], [674.2, 1012.9, 2, "100% F 1s", "DFT's"]], "BEB_cross_section_Å²": {"10 eV": 0.0239, "12 eV": 0.37, "15 eV": 0.96, "20 eV": 1.99, "30 eV": 3.52, "50 eV": 4.79, "70 eV": 5.08, "100 eV": 4.99, "200 eV": 4.04, "500 eV": 2.43, "1000 eV": 1.49}, "its_peak": {"eV": 76, "Å²": 5.1}, "BEB_rate_coefficient_for_Maxwellian_electrons_m³_per_s": {"kT = 2 eV": 1.7e-16, "kT = 3 eV": 1.3e-15, "kT = 5 eV": 7.5e-15, "kT = 10 eV": 3.7e-14}, "agreement": "Its first level, at 9.70 eV, is 1% below ωB97M-V's vertical ionisation energy without its spin–orbit shift. Its peak is 10% above that on Hartree–Fock's levels, and its rate at kT = 3 eV is 13% above theirs."}, "in_ωB97M-V": {"dipole_moment_D": 1.53, "mean_polarisability_Å³": 4.12}, "atoms_in_ωB97X-D3(BJ)_Å": "Se 0.000 0.000 0.000; F -1.457 0.219 0.925", "run_times": ["ωB97X-D3(BJ) relaxations of a neutral species, with its vibrations, and its single points in four functionals and with spin–orbit coupling, and its ions at that structure, its Hartree–Fock orbitals and its dipole in small fields, in PySCF (2 atoms): 96 s on 4 vCPUs (AMD EPYC).", "ωB97X-D3(BJ) single points of a neutral and its cation, with the neutral's Hartree–Fock orbitals and G0W0 levels, in PySCF (2 atoms): 19 s on 4 vCPUs (AMD EPYC)."]}